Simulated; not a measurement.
{"formula": "SiC", "space_group": "P6_3mc", "property": "point defect", "of": {"defect": "Ru on C's site", "site": ["C", "2a", 0, 0, 0.1874]}, "method": {"name": "HSE06 supercell at one k-point, with the atoms relaxed from where r²SCAN left them after a search in PBEsol, and corrected for its size, with r²SCAN's changes of energy in a larger supercell of 184 atoms", "program": "VASP 6.6.1, with our DFT code for the band gap and the permittivities, and pydefect 0.10.1 for the correction", "known_error": "Twelve levels of V to Ni in five semiconductors, none an oxide or halide, lay 0.2 eV too near the valence band on average and up to 0.75; those tests had no larger supercell, no relaxation in the hybrid and no 4d or 5d guest. This method failed a later check on impurities of many sorts, though it would have passed without the cases in Ge. It missed 11 of 52 measured levels, and we allowed at most a fifth. With each missed one put at a band edge, it was off by 17% of the gap on average, and a guess of mid-gap by 24%. That leaves out 54 more, which it hadn't settled or hadn't been run for. Of the 33 in hosts other than Ge it missed 2, and was off by 9%, against that guess's 24%."}, "notes": ["VASP then relaxed the perfect cell and eight of the defect's structures in HSE06, on the same lattice. The perfect cell's atoms hardly moved. The valence-band top is the perfect cell's highest level, moved by r²SCAN's step from its k-point to the true top, and the gap of 3.1 eV is HSE06's by our DFT code.", "Each charge's spin was chosen at a k-point that splits degenerate levels, and in PBEsol unless another came close there, so a higher one may be the true one. Only the nearest neighbours are listed, so longer bonds may be left out. An element's sites are numbered in the order in which the structure lists them.", "The remaining notes are on the crystal's structure and ground state.", "A crystal with this formula and space group has been made, but this one began from another, predicted structure, and needn't have the same arrangement of atoms.", "The gap in r²SCAN is typically 20 to 30% too narrow, by our tests."], "caution": "Some of these results are doubtful; see the notes after them.", "structure": {"cell": {"a": 3.078, "c": 10.076}, "sites": [["Si", "2a", 0, 0, 0], ["Si", "2b", "1/3", "2/3", 0.2501], ["C", "2a", 0, 0, 0.1874], ["C", "2b", "1/3", "2/3", 0.4381]], "relaxed_in": "r²SCAN", "starting_structure": "a calculated one from the Alexandria database"}, "values": {"host_band_gap_eV": 3.14, "stable_charges": [2, 1, 0, -1, -2], "transition_levels": [{"charges": "+2/+1", "above_valence_band_eV": 0.58, "below_conduction_band_eV": 2.56}, {"charges": "+1/0", "above_valence_band_eV": 1.0, "below_conduction_band_eV": 2.14}, {"charges": "0/-1", "above_valence_band_eV": 2.82, "below_conduction_band_eV": 0.33}, {"charges": "-1/-2", "above_valence_band_eV": 2.92, "below_conduction_band_eV": 0.23}], "capture_of_a_carrier": {"charge_before": 1, "captures": "electron", "zero_phonon_line_eV": 2.14, "relaxation_energy_eV": 0.74, "mean_phonon_energy_meV": 54, "huang_rhys_factor": null, "classical_barrier_to_nonradiative_capture_eV": 0.66, "emission_peak_if_radiative_eV": 1.4, "emission_width_at_300_K_eV": 0.53}}, "ground_state": {"method": "r²SCAN", "program": "our DFT code", "energy_above_hull_meV_per_atom": 0, "magnetic_order": "none"}, "notes_on_the_results": {"notes": ["Charges from +4 to −4 were calculated, in a supercell of 96 atoms whose images lie 10.1 Å apart. There, at one mean-value k-point, away from Γ, VASP relaxed 81 defect structures with PBEsol, and then, with r²SCAN, the best at each charge that the defect held. A relaxation stops, often at its first step in the second functional, once it is predicted to gain under 4 meV more in the first or 8 meV in the second, and that gain is counted. One that runs out of steps may have up to 50 meV left. The size correction (after Kumagai and Oba) uses a static permittivity of 9.8 to 10.4 by axis. Each of two sites of C had its own search through the charges. The numbers here are for the site C1, on which the defect costs least in r²SCAN, to within 0.05 eV, at a charge of 0.", "With r²SCAN, VASP also relaxed the states that are stable or nearly so in a larger supercell, of 184 atoms whose images lie 13.0 Å apart, and corrected them likewise. That changed their energies by −0.17 eV at +3, −0.07 eV at +2, −0.04 eV at +1, −0.07 eV at 0, +0.01 eV at −1 and +0.02 eV at −2. HSE06 wasn't run in that cell, and its energies at those charges are given the same changes. A still larger cell might move a level by up to as much again, either way.", "As the Fermi level rises through the gap, the defect's charge goes from +2 to +1, then 0, then −1, then −2. (+2/+1) lies 0.58 eV above the valence-band top and 2.56 eV below the conduction-band bottom. (+1/0) lies 1.00 eV above the valence-band top and 2.14 eV below the conduction-band bottom. (0/−1) lies 2.82 eV above the valence-band top and 0.33 eV below the conduction-band bottom. (−1/−2) lies 2.92 eV above the valence-band top and 0.23 eV below the conduction-band bottom.", "Counting from the valence-band top, the study from r²SCAN's energies, in the same gap, has (+3/+2) at 0.09 eV; (+2/+1) at 0.74 eV; (+1/0) at 0.85 eV; (0/−1) at 2.95 eV; (−1/−2) at 3.05 eV.", "At a charge of −2, it has 4 Si at 2.21 Å and 3 C at 2.65 Å, where C had 4 Si at 1.89 Å, and lies 0.6 Å off the site, and one Si atom has moved 1.0 Å away from the defect's site. At a charge of −1, with one unpaired electron and 43% of the atoms' spin on one Si, it has 4 Si at 2.20 Å, where C had 4 Si at 1.89 Å, and lies 0.6 Å off the site, and one Si atom has moved 0.9 Å away from the defect's site. At a charge of 0, it has 4 Si at 2.16 Å, where C had 4 Si at 1.89 Å. At a charge of +1, with one unpaired electron and 79% of the atoms' spin on one Ru, it has 3 Si at 2.15 to 2.19 Å and 3 C at 2.32 to 2.44 Å, where C had 4 Si at 1.89 Å (of which 1 Si is now 2.63 Å away), and lies 1.0 Å off the site. At a charge of +2, with two unpaired electrons and 80% of the atoms' spin on one Ru, it has 4 Si at 2.21 to 2.66 Å and 3 C at 2.34 to 2.40 Å, where C had 4 Si at 1.89 Å, and lies 0.9 Å off the site.", "The defect's own relaxation in HSE06 gained 0.03 eV at +4, 0.03 eV at +3, 0.02 eV at +2, 0.01 eV at +1, 0.00 eV at 0, 0.01 eV at −1 and 0.03 eV at −2.", "At a charge of +1 the defect can capture an electron from the conduction-band bottom, which frees 2.14 eV. The atoms then move, by 9.7 amu^½ Å in mass-weighted distance, and give 0.74 eV to phonons, so the emission peaks at 1.40 eV. Of that relaxation, 0.10 eV is the correction for the cell's size, mostly for the ions' polarisation beyond it. The motion and its forces are only those within the cell. By the forces that set off that motion, the phonons' mean energy is 54 meV, and so the Huang–Rhys factor is 14. That makes the band 0.47 eV wide at half its height in the cold, and 0.53 eV at 300 K. The two states' parabolas cross 0.66 eV up, which is the classical barrier to capture without light. Any error in HSE06's gap passes into these energies. Stiff modes rule the phonons' mean energy, and far softer ones the atoms' motion, so that Huang–Rhys factor can't be trusted. This isn't the light of a transition within Ru's own d or f shells, which wasn't calculated. In our one test, HSE06 put the emission of C in GaN 0.6 eV too low.", "Where Ru has a partly filled d or f shell, its levels are less sure, since its starting structures and spins come from semilocal functionals, and a hybrid too can misplace such a shell. That near the conduction-band bottom, and at so high a charge, (−1/−2) may not lie in the gap at all, given the error of the correction for the cell's size.", "The levels on the other site are only for information, and are from r²SCAN's energies in the first supercell, counted from HSE06's valence-band top. On C2 it costs 0.31 eV more in mid-gap, and has (+2/+1) at 0.56 eV; (+1/0) at 1.29 eV; (0/−2) at 3.01 eV.", "The charge −1 is stable by only 0.05 eV, which is within this method's error, so it may not be stable at all. HSE06 often makes so wide a gap too narrow, by a few tenths of an eV or, in the widest, by over 2 eV, so levels may lie further from one edge or both than is given, and one just inside the true gap may be missed.", "The functionals r²SCAN, HSE06 and DD-RSH-CAM agree that this defect can turn positive (a donor level) or negative (an acceptor level), but not on its charges: in r²SCAN it is stable at a charge of +3, +2, +1, 0, −1 and −2; in HSE06 and DD-RSH-CAM at +2, +1, 0, −1 and −2. A level counts here however deep it is, and needn't dope the crystal. Of the levels that can be compared, (+2/+1) differs most: r²SCAN, HSE06 and DD-RSH-CAM put it 24%, 18% and 26% of the way up their gaps, and differ by 8% of the gap. These results aren't independent: each hybrid starts from r²SCAN's structures and spins and tries no other charge, and r²SCAN takes HSE06's band edges.", "Across a series of dopants on C's site in this crystal, r²SCAN, HSE06 and DD-RSH-CAM mostly agree on the trend of the levels that all three give as values. Among 26 dopants, 612 pairs of those levels have the same charges and lie at least 5% of the gap apart in some functional, and all three put 551 of these pairs in the same order. That leaves out any level that one of them doesn't settle, on which they may agree less. On whether a dopant can turn positive, negative, both or neither anywhere in the gap, they agree for 20 of the 24 whose stable charges all three give."]}, "run_times": {"this_property": ["Our DFT code, r²SCAN single point (8 atoms, 192 k-points): 10 s on 4 vCPUs (Intel Xeon).", "Our DFT code, HSE06 single point with band energies (8 atoms, 192 k-points, bands at 2 k-points): 10 s on 16 vCPUs (Intel Xeon).", "Our DFT code, r²SCAN single point with band energies (8 atoms, 300 k-points, bands at 4 k-points): 7 s on 4 vCPUs (Intel Xeon).", "Our DFT code, r²SCAN DFPT Γ-point phonons, permittivity and Born charges with their ground state (8 atoms, 192 k-points, further k-points of its own for the field's response): 13 s on 16 vCPUs (Intel Xeon).", "pydefect, finite-size charge corrections, 107 runs: 1 to 5 s each on 4 vCPUs (AMD EPYC), summing to 4.5 min.", "Its runs, timed or not, include those on the perfect crystal, and the semilocal search for the defect's structures."]}}